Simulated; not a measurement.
{"material": "amorphous Al₅₁Ta₄₉ oxide", "nominal_atomic_percent": {"Al": 17.06, "O": 66.56, "Ta": 16.39}, "how_its_cells_were_made": "The learned potential PET-MAD-S 1.6 cooled 6 melts of about 102 atoms (starting temperature 3900 to 4300 K) at 85 to 94 K/ps, with its pressure corrected to DFT's, to 45% of their starting temperature, and then to 300 K in a few ps. VASP, in r²SCAN+rVV10 without spin, then relaxed each glass's atoms and volume at 0 K. Springs kept the hot anions from pairing. So fast a quench leaves more disorder than a real glass has, and the composition may really crystallise or unmix.", "cell": "Number 4 of 6. One cell's values scatter about the glass's.", "atoms_in_the_cell": {"Al": 17, "O": 68, "Ta": 17}, "structure": {"method": "A learned potential's quench, last relaxed in r²SCAN+rVV10 by our DFT code.", "cubic_cell_side_angstrom": 10.74, "positions_angstrom": {"Al": [[1.61, 3.89, 2.16], [3.48, 2.86, 6.97], [6.16, 3.25, 1.35], [10.09, 0.77, 7.31], [3.96, 10.45, 3.08], [3.21, 9.6, 7.33], [2.15, 1.11, 8.78], [8.68, 8.85, 7.05], [4.13, 10.15, 0.01], [2.8, 4.51, 5.09], [4.11, 4.71, 0.42], [3.05, 2.04, 0.84], [10.34, 3.0, 9.2], [7.72, 0.94, 0.1], [9.15, 3.38, 1.46], [9.1, 9.35, 9.66], [6.76, 10.41, 4.88]], "O": [[6.95, 3.49, 5.81], [3.83, 6.16, 1.45], [9.19, 1.84, 6.23], [5.89, 3.0, 3.06], [6.72, 7.26, 1.82], [3.85, 5.26, 9.51], [9.26, 10.2, 8.02], [4.97, 9.75, 7.45], [5.03, 6.54, 4.11], [9.0, 5.48, 7.3], [1.79, 1.16, 10.55], [5.38, 9.09, 10.1], [2.44, 3.91, 0.61], [3.26, 4.73, 6.87], [6.44, 8.98, 3.69], [5.91, 7.28, 6.68], [7.66, 9.07, 5.69], [10.61, 8.32, 9.48], [0.59, 10.02, 1.69], [1.9, 9.98, 8.53], [8.25, 8.41, 0.24], [4.24, 3.11, 5.25], [0.31, 4.51, 8.7], [6.33, 0.83, 6.27], [0.26, 1.67, 4.22], [2.78, 8.97, 0.23], [6.79, 10.66, 1.22], [1.63, 2.06, 2.07], [6.0, 4.89, 0.7], [1.4, 6.41, 9.73], [5.04, 2.58, 7.79], [0.37, 1.62, 8.43], [9.63, 1.69, 2.24], [3.88, 8.7, 2.93], [8.74, 3.0, 8.48], [8.94, 6.23, 9.78], [8.99, 9.55, 2.76], [6.92, 0.8, 9.29], [1.92, 2.99, 5.76], [0.52, 0.05, 6.25], [3.5, 7.97, 8.45], [7.61, 8.54, 8.45], [9.65, 3.93, 5.16], [9.35, 0.17, 10.64], [2.38, 8.76, 6.07], [2.69, 4.56, 3.34], [4.61, 2.88, 0.63], [1.53, 7.42, 2.55], [2.53, 6.38, 4.93], [5.22, 0.46, 4.11], [8.53, 5.06, 1.25], [10.72, 6.13, 4.69], [10.07, 7.75, 6.97], [3.98, 0.6, 9.4], [7.64, 2.56, 0.74], [0.19, 8.78, 4.58], [2.59, 0.17, 4.03], [1.33, 6.37, 7.35], [6.25, 6.53, 9.53], [9.58, 7.05, 2.49], [7.86, 6.18, 4.5], [10.68, 4.33, 2.41], [8.42, 3.64, 3.18], [7.7, 1.04, 4.18], [10.29, 2.79, 0.17], [3.88, 0.43, 1.45], [3.01, 0.91, 6.96], [2.54, 2.96, 8.55]], "Ta": [[0.01, 8.52, 2.79], [10.27, 6.41, 8.55], [3.37, 6.9, 3.03], [0.25, 1.02, 1.06], [5.54, 0.84, 8.08], [5.74, 8.02, 8.57], [9.46, 5.43, 3.54], [1.68, 1.1, 5.31], [1.11, 7.42, 5.75], [7.4, 6.26, 0.37], [6.48, 7.36, 4.89], [5.82, 2.29, 4.73], [1.94, 8.28, 9.54], [2.35, 4.92, 8.55], [7.46, 9.07, 1.9], [9.22, 2.18, 4.2], [8.55, 3.75, 6.76]]}}, "density": {"method": "The volume that VASP's r²SCAN+rVV10 gave after the learned potential's quench.", "known_error": "It was 4% from the measured density (root mean square) in 45 oxide glasses and dense films.", "g_per_cm3": 6.2}, "thermal_conductivity": {"method": "Calculated by the harmonic theory of Allen and Feldman, in r²SCAN+rVV10 without spin, by our plane-wave PAW DFT code. That relaxed the cell's atoms again at its volume, to 0.003 eV/Å, and found its force constants by perturbation theory, at 500 eV and Γ. They were interpolated to 4×4×4 wavevectors, with the long-ranged forces of the Born charges. A mode's diffusivity sums its couplings to the others by the heat flux, and we gave that sum's delta function a Gaussian's standard deviation of 1.3 meV, which is four spacings of the lower half of the modes. The modes have Bose–Einstein statistics, and the structure is frozen at every temperature. Anharmonicity, the long free paths of sound waves, any electrons' heat and a film's interfaces are left out.", "known_error": "It usually reads low, and it failed its check on films. For about 55 bulk oxide glasses at room temperature, it gave a median 0.8 of the measured value, and 0.65 to 1.1 for eight in ten. About a quarter of those were measured as diffusivities, which we multiplied by our own heat capacities. For 19 oxide and nitride films the median was 0.8 too, but that range was 0.5 to 1.6, and it predicted the changes between one laboratory's films no better than assuming none. In–Zn and In–Ga–Zn oxides read 0.45 to 0.75, and no oxide of Hf or Zr could be checked. Other temperatures are nearly unchecked, and the cold values can be much lower still, as Si₃N₄'s was at 100 K.", "at_300_k_w_per_m_k": 0.768, "along_x_y_and_z_at_300_k_w_per_m_k": [0.795, 0.752, 0.758], "by_temperature_w_per_m_k": {"100 K": 0.34, "150 K": 0.494, "200 K": 0.612, "250 K": 0.701, "300 K": 0.768, "400 K": 0.858, "500 K": 0.911, "600 K": 0.945}}, "dielectric_response": {"method": "Perturbation theory in r²SCAN+rVV10 by our DFT code, on a shifted 2×2×2 mesh, with the ions' part from the harmonic modes at Γ. One soft mode can dominate that part in a cell.", "known_error": "These weren't themselves checked against measurements. In 356 oxide cells both constants were a median 2% above those of a method in VASP, whose static constant erred by about 25% against measured oxides. That one was 1.6 to 1.8 times too high for five of nine films with much La or Zr, and only 0.4 to 0.6 of the four highest measured constants, those of Nb₂O₅, SrTa₂O₆, LaLuO₃ and a bismuth borate.", "electronic_dielectric_constant": 3.73, "static_dielectric_constant": 13.1, "mean_born_charges_e": {"Al": 3.13, "O": -2.18, "Ta": 5.58}}, "run_times": ["r²SCAN+rVV10 relaxation, perturbation theory with a field and Allen–Feldman sums in our DFT code (102 atoms): 512 s on 16 vCPUs (AMD EPYC)."]}